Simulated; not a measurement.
{"material": "amorphous Ta₀.₆Mg₀.₄O₁.₉ on GaN", "family": "amorphous insulators on GaN and silicon carbide", "design": {"channel": "GaN", "host": "Ta", "guest": "Mg", "share": 0.4, "nitrogen": 0}, "what": "one periodic stack of amorphous Ta₀.₆Mg₀.₄O₁.₉ and GaN(0001), with two interfaces", "formula": "Ga120Mg16Ta24H18N120O85", "method": "Quenched from the melt with the learned potential PET-MAD, and partly relaxed in r²SCAN with the channel's inner planes held. The barriers use this stack's line-up, HSE06 edges for the channel, and dielectric-dependent PBE0 edges for the vibrating glass. The channel is two mirrored halves, whose backs are capped with hydrogen and face each other across a gap.", "check_against_measurements": {"summary": "Barriers for holes were compared with 18 photoemission values from three groups, mostly of simple oxides on GaN. A change of insulator within one group's values was 0.63 eV off, against 1.03 eV for predicting no change, but among the metal oxides alone it was hardly better than predicting no change. Barriers for electrons failed the same check (1.6 eV off, no better than no change), and oxynitrides, the interface's own dipole and the other properties are unchecked.", "properties": {"barrier for holes": {"bar": "missed, with an error in a change of 0.63 eV, where 0.5 was allowed and predicting no change gives 1.03", "least_change_taken_as_resolved": "0.65 eV"}}, "failed": {"barrier for electrons": "an error in a change of 1.63 eV, against a bar of 0.50 and 1.60 for predicting no change"}}, "known_limit": "Against 12 measured cases on GaN and SiC, ten of this method's conduction edges were within about 0.8 eV, as often high as low. MgO's was about 3 eV too low, and that of an oxide of Al and Ti 1.5 eV too high. So a change in the barrier for electrons between insulators was no better than predicting none.", "caveats": ["By our own rule, a cell is partly crystallised if its cations' strongest Bragg peak is over half a perfect crystal's. Glassy ones have 0.15 to 0.4 of it, and some lie between.", "The hybrid's gaps of these glasses can miss those of real films by about 2 eV either way. Silica's is 9.9 eV against a measured 8.9 (Afanas'ev and Stesmans, 2000), and MgO's barriers on GaN are 2.3 eV for holes and 0.1 for electrons, against a measured 1.2 and 2.8 (Supardan and colleagues, 2019)."], "against_photoemission": "This very pair wasn't compared. In the check's Ta₂O₅ on GaN, the insulator's conduction edge over the channel's valence edge is 0.78 eV above one group's measured value, and the barrier for holes is 0.44 eV above one group's measured value. This design may miss by another amount.", "quench_ps": 13.8, "partly_crystallised": false, "strongest_bragg_peak_of_the_cations": 0.205, "barriers_ev": {"electrons": 1.803, "holes": 1.318}, "r2scan_gap_at_one_k_point_ev": 2.217, "largest_force_left_ev_angstrom": 0.066, "structure_from_learned_potential": {"lattice_angstrom": [[9.567, 5.524, 0.0], [-9.567, 5.524, 0.0], [0.0, 0.0, 46.757]], "sites_fractional": [["Ga", 0.996, 0.5032, 0.6037], ["Ga", 0.163, 0.8315, 0.6004], ["Ga", 0.995, 0.0004, 0.601], ["Ga", 0.1606, 0.3345, 0.5996], ["Ga", 0.3281, 0.666, 0.6008], ["Ga", 0.3247, 0.1613, 0.6003], ["Ga", 0.4883, 0.4972, 0.5959], ["Ga", 0.6573, 0.8326, 0.5998], ["Ga", 0.492, 0.9982, 0.5986], ["Ga", 0.6561, 0.3335, 0.6024], ["Ga", 0.8248, 0.6663, 0.5993], ["Ga", 0.8285, 0.1684, 0.5982], ["N", 0.161, 0.6652, 0.5871], ["N", 0.3261, 0.9966, 0.5854], ["N", 0.1607, 0.167, 0.5867], ["N", 0.3238, 0.4998, 0.5848], ["N", 0.4918, 0.8316, 0.5856], ["N", 0.492, 0.329, 0.5862], ["N", 0.6589, 0.6675, 0.5856], ["N", 0.8287, 0.9994, 0.5868], ["N", 0.661, 0.1705, 0.5868], ["N", 0.8256, 0.4975, 0.5882], ["N", 0.9942, 0.8319, 0.5872], ["N", 0.994, 0.3358, 0.5868], ["Ga", 0.1659, 0.6662, 0.5452], ["Ga", 0.3322, 0.9993, 0.5442], ["Ga", 0.1661, 0.1669, 0.5448], ["Ga", 0.3314, 0.5003, 0.5438], ["Ga", 0.4985, 0.8325, 0.5443], ["Ga", 0.4994, 0.3317, 0.5444], ["Ga", 0.6663, 0.6675, 0.544], ["Ga", 0.8332, 0.9997, 0.5447], ["Ga", 0.6658, 0.1678, 0.5447], ["Ga", 0.8327, 0.4989, 0.5456], ["Ga", 0.9998, 0.8334, 0.545], ["Ga", 0.9996, 0.3345, 0.5449], ["N", 0.0, 0.5, 0.5308], ["N", 0.1667, 0.8333, 0.5308], ["N", 0.0, 0.0, 0.5308], ["N", 0.1667, 0.3333, 0.5308], ["N", 0.3333, 0.6667, 0.5308], ["N", 0.3333, 0.1667, 0.5308], ["N", 0.5, 0.5, 0.5308], ["N", 0.6667, 0.8333, 0.5308], ["N", 0.5, 0.0, 0.5308], ["N", 0.6667, 0.3333, 0.5308], ["N", 0.8333, 0.6667, 0.5308], ["N", 0.8333, 0.1667, 0.5308], ["Ga", 0.0, 0.5, 0.489], ["Ga", 0.1667, 0.8333, 0.489], ["Ga", 0.0, 0.0, 0.489], ["Ga", 0.1667, 0.3333, 0.489], ["Ga", 0.3333, 0.6667, 0.489], ["Ga", 0.3333, 0.1667, 0.489], ["Ga", 0.5, 0.5, 0.489], ["Ga", 0.6667, 0.8333, 0.489], ["Ga", 0.5, 0.0, 0.489], ["Ga", 0.6667, 0.3333, 0.489], ["Ga", 0.8333, 0.6667, 0.489], ["Ga", 0.8333, 0.1667, 0.489], ["N", 0.1667, 0.6667, 0.4753], ["N", 0.3333, 1.0, 0.4753], ["N", 0.1667, 0.1667, 0.4753], ["N", 0.3333, 0.5, 0.4753], ["N", 0.5, 0.8333, 0.4753], ["N", 0.5, 0.3333, 0.4753], ["N", 0.6667, 0.6667, 0.4753], ["N", 0.8333, 1.0, 0.4753], ["N", 0.6667, 0.1667, 0.4753], ["N", 0.8333, 0.5, 0.4753], ["N", 0.0, 0.8333, 0.4753], ["N", 1.0, 0.3333, 0.4753], ["Ga", 0.1667, 0.6667, 0.4334], ["Ga", 0.3333, 1.0, 0.4334], ["Ga", 0.1667, 0.1667, 0.4334], ["Ga", 0.3333, 0.5, 0.4334], ["Ga", 0.5, 0.8333, 0.4334], ["Ga", 0.5, 0.3333, 0.4334], ["Ga", 0.6667, 0.6667, 0.4334], ["Ga", 0.8333, 1.0, 0.4334], ["Ga", 0.6667, 0.1667, 0.4334], ["Ga", 0.8333, 0.5, 0.4334], ["Ga", 0.0, 0.8333, 0.4334], ["Ga", 1.0, 0.3333, 0.4334], ["N", 0.0, 0.5, 0.4197], ["N", 0.1667, 0.8333, 0.4197], ["N", 0.0, 0.0, 0.4197], ["N", 0.1667, 0.3333, 0.4197], ["N", 0.3333, 0.6667, 0.4197], ["N", 0.3333, 0.1667, 0.4197], ["N", 0.5, 0.5, 0.4197], ["N", 0.6667, 0.8333, 0.4197], ["N", 0.5, 0.0, 0.4197], ["N", 0.6667, 0.3333, 0.4197], ["N", 0.8333, 0.6667, 0.4197], ["N", 0.8333, 0.1667, 0.4197], ["Ga", 0.0, 0.5, 0.3779], ["Ga", 0.1667, 0.8333, 0.3779], ["Ga", 0.0, 0.0, 0.3779], ["Ga", 0.1667, 0.3333, 0.3779], ["Ga", 0.3333, 0.6667, 0.3779], ["Ga", 0.3333, 0.1667, 0.3779], ["Ga", 0.5, 0.5, 0.3779], ["Ga", 0.6667, 0.8333, 0.3779], ["Ga", 0.5, 0.0, 0.3779], ["Ga", 0.6667, 0.3333, 0.3779], ["Ga", 0.8333, 0.6667, 0.3779], ["Ga", 0.8333, 0.1667, 0.3779], ["N", 0.1667, 0.6667, 0.3642], ["N", 0.3333, 1.0, 0.3642], ["N", 0.1667, 0.1667, 0.3642], ["N", 0.3333, 0.5, 0.3642], ["N", 0.5, 0.8333, 0.3642], ["N", 0.5, 0.3333, 0.3642], ["N", 0.6667, 0.6667, 0.3642], ["N", 0.8333, 1.0, 0.3642], ["N", 0.6667, 0.1667, 0.3642], ["N", 0.8333, 0.5, 0.3642], ["N", 0.0, 0.8333, 0.3642], ["N", 1.0, 0.3333, 0.3642], ["H", 0.3333, 1.0, 0.3424], ["H", 0.1667, 0.1667, 0.3424], ["H", 0.3333, 0.5, 0.3424], ["H", 0.5, 0.8333, 0.3424], ["H", 0.6667, 0.6667, 0.3424], ["H", 0.6667, 0.1667, 0.3424], ["H", 0.8333, 0.5, 0.3424], ["H", 0.0, 0.8333, 0.3424], ["H", 1.0, 0.3333, 0.3424], ["Ga", 0.002, 0.5014, 0.002], ["Ga", 0.1729, 0.8343, 0.0008], ["Ga", 0.0054, 0.003, 0.0007], ["Ga", 0.1716, 0.333, 0.9999], ["Ga", 0.337, 0.667, 0.0004], ["Ga", 0.3413, 0.1693, 0.9997], ["Ga", 0.5036, 0.5032, 0.9998], ["Ga", 0.6707, 0.8348, 0.0006], ["Ga", 0.5046, 0.0012, 0.0007], ["Ga", 0.671, 0.3361, 0.0004], ["Ga", 0.8387, 0.6723, 0.0008], ["Ga", 0.839, 0.1699, 0.0007], ["N", 0.1699, 0.6657, 0.0142], ["N", 0.3386, 0.0028, 0.014], ["N", 0.1736, 0.1677, 0.0137], ["N", 0.3353, 0.5001, 0.0136], ["N", 0.5032, 0.8341, 0.0142], ["N", 0.5054, 0.3379, 0.0136], ["N", 0.6694, 0.668, 0.0141], ["N", 0.837, 0.0024, 0.014], ["N", 0.6715, 0.1688, 0.0139], ["N", 0.8349, 0.5037, 0.0141], ["N", 0.0081, 0.8379, 0.0141], ["N", 0.0058, 0.3347, 0.0141], ["Ga", 0.1675, 0.6666, 0.0558], ["Ga", 0.3341, 0.0007, 0.0555], ["Ga", 0.1678, 0.1668, 0.0554], ["Ga", 0.3335, 0.4999, 0.0554], ["Ga", 0.5005, 0.8335, 0.0556], ["Ga", 0.5007, 0.3341, 0.0553], ["Ga", 0.6668, 0.6666, 0.0556], ["Ga", 0.8336, 0.0002, 0.0556], ["Ga", 0.6672, 0.1669, 0.0556], ["Ga", 0.833, 0.5005, 0.0557], ["Ga", 0.0014, 0.8341, 0.0556], ["Ga", 0.001, 0.3332, 0.0557], ["N", 0.0, 0.5, 0.0692], ["N", 0.1667, 0.8333, 0.0692], ["N", 0.0, 0.0, 0.0692], ["N", 0.1667, 0.3333, 0.0692], ["N", 0.3333, 0.6667, 0.0692], ["N", 0.3333, 0.1667, 0.0692], ["N", 0.5, 0.5, 0.0692], ["N", 0.6667, 0.8333, 0.0692], ["N", 0.5, 0.0, 0.0692], ["N", 0.6667, 0.3333, 0.0692], ["N", 0.8333, 0.6667, 0.0692], ["N", 0.8333, 0.1667, 0.0692], ["Ga", 0.0, 0.5, 0.1111], ["Ga", 0.1667, 0.8333, 0.1111], ["Ga", 0.0, 0.0, 0.1111], ["Ga", 0.1667, 0.3333, 0.1111], ["Ga", 0.3333, 0.6667, 0.1111], ["Ga", 0.3333, 0.1667, 0.1111], ["Ga", 0.5, 0.5, 0.1111], ["Ga", 0.6667, 0.8333, 0.1111], ["Ga", 0.5, 0.0, 0.1111], ["Ga", 0.6667, 0.3333, 0.1111], ["Ga", 0.8333, 0.6667, 0.1111], ["Ga", 0.8333, 0.1667, 0.1111], ["N", 0.1667, 0.6667, 0.1248], ["N", 0.3333, 1.0, 0.1248], ["N", 0.1667, 0.1667, 0.1248], ["N", 0.3333, 0.5, 0.1248], ["N", 0.5, 0.8333, 0.1248], ["N", 0.5, 0.3333, 0.1248], ["N", 0.6667, 0.6667, 0.1248], ["N", 0.8333, 1.0, 0.1248], ["N", 0.6667, 0.1667, 0.1248], ["N", 0.8333, 0.5, 0.1248], ["N", 0.0, 0.8333, 0.1248], ["N", 1.0, 0.3333, 0.1248], ["Ga", 0.1667, 0.6667, 0.1666], ["Ga", 0.3333, 1.0, 0.1666], ["Ga", 0.1667, 0.1667, 0.1666], ["Ga", 0.3333, 0.5, 0.1666], ["Ga", 0.5, 0.8333, 0.1666], ["Ga", 0.5, 0.3333, 0.1666], ["Ga", 0.6667, 0.6667, 0.1666], ["Ga", 0.8333, 1.0, 0.1666], ["Ga", 0.6667, 0.1667, 0.1666], ["Ga", 0.8333, 0.5, 0.1666], ["Ga", 0.0, 0.8333, 0.1666], ["Ga", 1.0, 0.3333, 0.1666], ["N", 0.0, 0.5, 0.1803], ["N", 0.1667, 0.8333, 0.1803], ["N", 0.0, 0.0, 0.1803], ["N", 0.1667, 0.3333, 0.1803], ["N", 0.3333, 0.6667, 0.1803], ["N", 0.3333, 0.1667, 0.1803], ["N", 0.5, 0.5, 0.1803], ["N", 0.6667, 0.8333, 0.1803], ["N", 0.5, 0.0, 0.1803], ["N", 0.6667, 0.3333, 0.1803], ["N", 0.8333, 0.6667, 0.1803], ["N", 0.8333, 0.1667, 0.1803], ["Ga", 0.0, 0.5, 0.2222], ["Ga", 0.1667, 0.8333, 0.2222], ["Ga", 0.0, 0.0, 0.2222], ["Ga", 0.1667, 0.3333, 0.2222], ["Ga", 0.3333, 0.6667, 0.2222], ["Ga", 0.3333, 0.1667, 0.2222], ["Ga", 0.5, 0.5, 0.2222], ["Ga", 0.6667, 0.8333, 0.2222], ["Ga", 0.5, 0.0, 0.2222], ["Ga", 0.6667, 0.3333, 0.2222], ["Ga", 0.8333, 0.6667, 0.2222], ["Ga", 0.8333, 0.1667, 0.2222], ["N", 0.1667, 0.6667, 0.2359], ["N", 0.3333, 1.0, 0.2359], ["N", 0.1667, 0.1667, 0.2359], ["N", 0.3333, 0.5, 0.2359], ["N", 0.5, 0.8333, 0.2359], ["N", 0.5, 0.3333, 0.2359], ["N", 0.6667, 0.6667, 0.2359], ["N", 0.8333, 1.0, 0.2359], ["N", 0.6667, 0.1667, 0.2359], ["N", 0.8333, 0.5, 0.2359], ["N", 0.0, 0.8333, 0.2359], ["N", 1.0, 0.3333, 0.2359], ["H", 0.3333, 1.0, 0.2577], ["H", 0.1667, 0.1667, 0.2577], ["H", 0.3333, 0.5, 0.2577], ["H", 0.5, 0.8333, 0.2577], ["H", 0.6667, 0.6667, 0.2577], ["H", 0.6667, 0.1667, 0.2577], ["H", 0.8333, 0.5, 0.2577], ["H", 0.0, 0.8333, 0.2577], ["H", 1.0, 0.3333, 0.2577], ["Mg", 0.3121, 0.8813, 0.8742], ["Mg", 0.4657, 0.1393, 0.6637], ["O", 0.7846, 0.7882, 0.7249], ["O", 0.1618, 0.8313, 0.6407], ["O", 0.6896, 0.7041, 0.9163], ["O", 0.194, 0.9815, 0.7961], ["O", 0.943, 0.4627, 0.8544], ["O", 0.4894, 0.7124, 0.7257], ["O", 0.3631, 0.6808, 0.9606], ["O", 0.4329, 0.412, 0.7293], ["Ta", 0.245, 0.6119, 0.8254], ["Ta", 0.0226, 0.1799, 0.9342], ["O", 0.7653, 0.9219, 0.8152], ["O", 0.1567, 0.1855, 0.91], ["O", 0.3659, 0.8673, 0.7642], ["O", 0.5996, 0.0956, 0.6867], ["O", 0.9361, 0.9229, 0.858], ["O", 0.2336, 0.7123, 0.9051], ["O", 0.1577, 0.3568, 0.639], ["Ta", 0.6681, 0.0202, 0.6575], ["O", 0.2765, 0.8058, 0.7055], ["Mg", 0.0964, 0.246, 0.7756], ["O", 0.6822, 0.1786, 0.9193], ["O", 0.6371, 0.8158, 0.8603], ["O", 0.7645, 0.0504, 0.7419], ["O", 0.5047, 0.5791, 0.6826], ["Ta", 0.1421, 0.9729, 0.6611], ["O", 0.8215, 0.1715, 0.639], ["O", 0.6761, 0.3147, 0.9607], ["Ta", 0.3367, 0.8208, 0.9368], ["Ta", 0.8661, 0.8418, 0.9352], ["O", 0.6404, 0.8593, 0.6381], ["O", 0.3271, 0.6481, 0.6403], ["O", 0.7893, 0.6316, 0.862], ["O", 0.5814, 0.9909, 0.8069], ["O", 0.0112, 0.3427, 0.9174], ["Mg", 0.6796, 0.0025, 0.9369], ["O", 0.3816, 0.991, 0.916], ["O", 0.7676, 0.3624, 0.8038], ["O", 0.5746, 0.588, 0.829], ["Ta", 0.4332, 0.2016, 0.8566], ["O", 0.7375, 0.5452, 0.7452], ["O", 0.7031, 0.5539, 0.695], ["O", 0.0064, 0.8641, 0.9125], ["O", 0.0428, 0.8056, 0.7476], ["Ta", 0.476, 0.5052, 0.795], ["O", 0.5123, 0.827, 0.9199], ["O", 0.8034, 0.1702, 0.8476], ["Mg", 0.7595, 0.0232, 0.7825], ["O", 0.2721, 0.0381, 0.8697], ["O", 0.3812, 0.625, 0.8021], ["O", 0.7757, 0.6489, 0.6382], ["Ta", 0.311, 0.4955, 0.6627], ["O", 0.1884, 0.5754, 0.7476], ["O", 0.2901, 0.3383, 0.793], ["O", 0.9953, 0.5727, 0.7052], ["O", 0.4738, 0.2739, 0.9087], ["Ta", 0.7858, 0.7934, 0.8388], ["Mg", 0.8994, 0.6814, 0.7156], ["Mg", 0.722, 0.1779, 0.7193], ["O", 0.2105, 0.8217, 0.963], ["O", 0.8575, 0.0159, 0.9191], ["Mg", 0.2062, 0.9339, 0.7212], ["O", 0.5095, 0.9942, 0.8634], ["O", 0.1866, 0.509, 0.6889], ["O", 0.9926, 0.0159, 0.9613], ["Ta", 0.5793, 0.5926, 0.7236], ["O", 0.6071, 0.2276, 0.7443], ["O", 0.2852, 0.0824, 0.6911], ["Ta", 0.8597, 0.9795, 0.7199], ["O", 0.3819, 0.1888, 0.9608], ["O", 0.8864, 0.3927, 0.7508], ["O", 0.1372, 0.3135, 0.736], ["O", 0.5467, 0.3792, 0.7854], ["O", 0.1718, 0.305, 0.9606], ["O", 0.2895, 0.3245, 0.6815], ["Ta", 0.6265, 0.516, 0.6578], ["Mg", 0.3766, 0.9503, 0.8028], ["O", 0.4635, 0.4861, 0.6352], ["Ta", 0.2385, 0.2374, 0.7173], ["Mg", 0.1243, 0.6686, 0.6696], ["Ta", 0.3405, 0.7436, 0.7355], ["O", 0.6745, 0.8333, 0.9612], ["O", 0.0445, 0.8356, 0.6894], ["Mg", 0.3491, 0.3313, 0.9333], ["O", 0.8866, 0.7676, 0.8057], ["O", 0.7656, 0.9782, 0.6874], ["Mg", 0.4535, 0.5363, 0.865], ["O", 0.9691, 0.0219, 0.7661], ["O", 0.3095, 0.1194, 0.6384], ["Ta", 0.8489, 0.3466, 0.9372], ["O", 0.4308, 0.1466, 0.8192], ["O", 0.0787, 0.4701, 0.8097], ["O", 0.8603, 0.7185, 0.963], ["O", 0.5102, 0.0177, 0.6377], ["Ta", 0.8924, 0.3219, 0.8204], ["O", 0.6391, 0.3154, 0.8632], ["O", 0.2736, 0.5454, 0.8597], ["O", 0.0121, 0.9994, 0.6406], ["Ta", 0.7072, 0.3862, 0.7643], ["Ta", 0.5233, 0.6682, 0.9344], ["Ta", 0.0212, 0.8917, 0.7793], ["Mg", 0.9822, 0.3378, 0.6586], ["Ta", 0.0292, 0.4434, 0.7226], ["O", 0.9129, 0.285, 0.6991], ["Ta", 0.5076, 0.1672, 0.9341], ["O", 0.9664, 0.4764, 0.9636], ["O", 0.0473, 0.0781, 0.7071], ["O", 0.6147, 0.3448, 0.6445], ["Ta", 0.6469, 0.9831, 0.8431], ["O", 0.4917, 0.5147, 0.9604], ["O", 0.5738, 0.6254, 0.766], ["Mg", 0.3488, 0.1923, 0.7846], ["O", 0.2703, 0.7892, 0.833], ["O", 0.5101, 0.9993, 0.961], ["O", 0.8389, 0.4763, 0.9107], ["O", 0.8522, 0.1837, 0.9604], ["Mg", 0.0952, 0.0129, 0.8839], ["O", 0.9207, 0.2111, 0.7946], ["O", 0.0002, 0.5088, 0.6426], ["O", 0.3873, 0.5235, 0.9091], ["Mg", 0.1977, 0.5166, 0.8995], ["O", 0.2657, 0.129, 0.7459], ["O", 0.3874, 0.3369, 0.8561], ["Ta", 0.8002, 0.4774, 0.8717]]}, "structure_after_r2scan": {"lattice_angstrom": [[9.567, 5.524, 0.0], [-9.567, 5.524, 0.0], [0.0, 0.0, 46.757]], "sites_fractional": [["Ga", 0.9987, 0.506, 0.603], ["Ga", 0.1654, 0.8357, 0.6004], ["Ga", 0.998, 0.0027, 0.601], ["Ga", 0.1648, 0.3375, 0.5996], ["Ga", 0.3321, 0.6683, 0.6004], ["Ga", 0.3274, 0.1635, 0.6006], ["Ga", 0.4919, 0.4995, 0.5961], ["Ga", 0.6608, 0.8361, 0.5996], ["Ga", 0.4958, 0.0006, 0.5988], ["Ga", 0.6593, 0.3355, 0.6024], ["Ga", 0.8272, 0.6687, 0.5991], ["Ga", 0.8321, 0.1711, 0.598], ["N", 0.1647, 0.6691, 0.5872], ["N", 0.3297, 0.9995, 0.5856], ["N", 0.1638, 0.1693, 0.5868], ["N", 0.3276, 0.502, 0.5846], ["N", 0.4949, 0.8344, 0.5855], ["N", 0.4946, 0.3307, 0.5863], ["N", 0.6616, 0.67, 0.5856], ["N", 0.8325, 0.0025, 0.5865], ["N", 0.6644, 0.1727, 0.5866], ["N", 0.828, 0.5001, 0.5879], ["N", 0.9963, 0.8344, 0.587], ["N", 0.998, 0.3388, 0.5866], ["Ga", 0.1665, 0.6668, 0.5453], ["Ga", 0.3327, 0.9996, 0.5444], ["Ga", 0.1666, 0.1672, 0.545], ["Ga", 0.3319, 0.5004, 0.5438], ["Ga", 0.4989, 0.833, 0.5444], ["Ga", 0.4995, 0.3318, 0.5446], ["Ga", 0.6665, 0.6679, 0.5441], ["Ga", 0.8338, 0.0001, 0.5447], ["Ga", 0.6662, 0.1681, 0.5447], ["Ga", 0.8327, 0.4992, 0.5455], ["Ga", 1.0, 0.8337, 0.545], ["Ga", 0.0003, 0.335, 0.5449], ["N", 0.0, 0.5, 0.5308], ["N", 0.1667, 0.8333, 0.5308], ["N", 0.0, 0.0, 0.5308], ["N", 0.1667, 0.3333, 0.5308], ["N", 0.3333, 0.6667, 0.5308], ["N", 0.3333, 0.1667, 0.5308], ["N", 0.5, 0.5, 0.5308], ["N", 0.6667, 0.8333, 0.5308], ["N", 0.5, 0.0, 0.5308], ["N", 0.6667, 0.3333, 0.5308], ["N", 0.8333, 0.6667, 0.5308], ["N", 0.8333, 0.1667, 0.5308], ["Ga", 0.0, 0.5, 0.489], ["Ga", 0.1667, 0.8333, 0.489], ["Ga", 0.0, 0.0, 0.489], ["Ga", 0.1667, 0.3333, 0.489], ["Ga", 0.3333, 0.6667, 0.489], ["Ga", 0.3333, 0.1667, 0.489], ["Ga", 0.5, 0.5, 0.489], ["Ga", 0.6667, 0.8333, 0.489], ["Ga", 0.5, 0.0, 0.489], ["Ga", 0.6667, 0.3333, 0.489], ["Ga", 0.8333, 0.6667, 0.489], ["Ga", 0.8333, 0.1667, 0.489], ["N", 0.1667, 0.6667, 0.4753], ["N", 0.3333, 1.0, 0.4753], ["N", 0.1667, 0.1667, 0.4753], ["N", 0.3333, 0.5, 0.4753], ["N", 0.5, 0.8333, 0.4753], ["N", 0.5, 0.3333, 0.4753], ["N", 0.6667, 0.6667, 0.4753], ["N", 0.8333, 1.0, 0.4753], ["N", 0.6667, 0.1667, 0.4753], ["N", 0.8333, 0.5, 0.4753], ["N", 0.0, 0.8333, 0.4753], ["N", 1.0, 0.3333, 0.4753], ["Ga", 0.1667, 0.6667, 0.4334], ["Ga", 0.3333, 1.0, 0.4334], ["Ga", 0.1667, 0.1667, 0.4334], ["Ga", 0.3333, 0.5, 0.4334], ["Ga", 0.5, 0.8333, 0.4334], ["Ga", 0.5, 0.3333, 0.4334], ["Ga", 0.6667, 0.6667, 0.4334], ["Ga", 0.8333, 1.0, 0.4334], ["Ga", 0.6667, 0.1667, 0.4334], ["Ga", 0.8333, 0.5, 0.4334], ["Ga", 0.0, 0.8333, 0.4334], ["Ga", 1.0, 0.3333, 0.4334], ["N", 0.0, 0.5, 0.4197], ["N", 0.1667, 0.8333, 0.4197], ["N", 0.0, 0.0, 0.4197], ["N", 0.1667, 0.3333, 0.4197], ["N", 0.3333, 0.6667, 0.4197], ["N", 0.3333, 0.1667, 0.4197], ["N", 0.5, 0.5, 0.4197], ["N", 0.6667, 0.8333, 0.4197], ["N", 0.5, 0.0, 0.4197], ["N", 0.6667, 0.3333, 0.4197], ["N", 0.8333, 0.6667, 0.4197], ["N", 0.8333, 0.1667, 0.4197], ["Ga", 0.0, 0.5, 0.3779], ["Ga", 0.1667, 0.8333, 0.3779], ["Ga", 0.0, 0.0, 0.3779], ["Ga", 0.1667, 0.3333, 0.3779], ["Ga", 0.3333, 0.6667, 0.3779], ["Ga", 0.3333, 0.1667, 0.3779], ["Ga", 0.5, 0.5, 0.3779], ["Ga", 0.6667, 0.8333, 0.3779], ["Ga", 0.5, 0.0, 0.3779], ["Ga", 0.6667, 0.3333, 0.3779], ["Ga", 0.8333, 0.6667, 0.3779], ["Ga", 0.8333, 0.1667, 0.3779], ["N", 0.1667, 0.6667, 0.3642], ["N", 0.3333, 1.0, 0.3642], ["N", 0.1667, 0.1667, 0.3642], ["N", 0.3333, 0.5, 0.3642], ["N", 0.5, 0.8333, 0.3642], ["N", 0.5, 0.3333, 0.3642], ["N", 0.6667, 0.6667, 0.3642], ["N", 0.8333, 1.0, 0.3642], ["N", 0.6667, 0.1667, 0.3642], ["N", 0.8333, 0.5, 0.3642], ["N", 0.0, 0.8333, 0.3642], ["N", 1.0, 0.3333, 0.3642], ["H", 0.3333, 1.0, 0.3424], ["H", 0.1667, 0.1667, 0.3424], ["H", 0.3333, 0.5, 0.3424], ["H", 0.5, 0.8333, 0.3424], ["H", 0.6667, 0.6667, 0.3424], ["H", 0.6667, 0.1667, 0.3424], ["H", 0.8333, 0.5, 0.3424], ["H", 0.0, 0.8333, 0.3424], ["H", 1.0, 0.3333, 0.3424], ["Ga", 0.0016, 0.4977, 0.0016], ["Ga", 0.172, 0.8306, 0.0002], ["Ga", 0.0047, 0.9993, 0.0006], ["Ga", 0.1707, 0.3293, 0.9996], ["Ga", 0.3369, 0.6633, 0.0004], ["Ga", 0.3406, 0.1654, 0.9995], ["Ga", 0.5031, 0.4995, 0.9996], ["Ga", 0.6699, 0.8306, 0.0003], ["Ga", 0.5038, 0.997, 0.0006], ["Ga", 0.6705, 0.3323, 0.0], ["Ga", 0.8378, 0.6683, 0.0006], ["Ga", 0.8385, 0.1662, 0.0005], ["N", 0.1698, 0.6627, 0.0139], ["N", 0.3378, 0.9989, 0.0138], ["N", 0.1732, 0.1644, 0.0135], ["N", 0.3348, 0.4964, 0.0135], ["N", 0.5029, 0.8305, 0.0141], ["N", 0.505, 0.3343, 0.0133], ["N", 0.6688, 0.6645, 0.014], ["N", 0.8364, 0.9987, 0.0138], ["N", 0.671, 0.1655, 0.0137], ["N", 0.8346, 0.5, 0.0139], ["N", 0.0074, 0.8343, 0.0138], ["N", 0.0053, 0.3312, 0.0139], ["Ga", 0.1673, 0.6663, 0.0556], ["Ga", 0.3338, 0.0002, 0.0554], ["Ga", 0.1678, 0.1664, 0.0553], ["Ga", 0.3333, 0.4994, 0.0553], ["Ga", 0.5005, 0.8331, 0.0556], ["Ga", 0.5007, 0.3338, 0.0552], ["Ga", 0.6666, 0.6662, 0.0555], ["Ga", 0.8334, 0.9998, 0.0555], ["Ga", 0.6672, 0.1665, 0.0555], ["Ga", 0.8329, 0.5001, 0.0556], ["Ga", 0.0013, 0.8337, 0.0555], ["Ga", 0.001, 0.3328, 0.0556], ["N", 0.0, 0.5, 0.0692], ["N", 0.1667, 0.8333, 0.0692], ["N", 0.0, 0.0, 0.0692], ["N", 0.1667, 0.3333, 0.0692], ["N", 0.3333, 0.6667, 0.0692], ["N", 0.3333, 0.1667, 0.0692], ["N", 0.5, 0.5, 0.0692], ["N", 0.6667, 0.8333, 0.0692], ["N", 0.5, 0.0, 0.0692], ["N", 0.6667, 0.3333, 0.0692], ["N", 0.8333, 0.6667, 0.0692], ["N", 0.8333, 0.1667, 0.0692], ["Ga", 0.0, 0.5, 0.1111], ["Ga", 0.1667, 0.8333, 0.1111], ["Ga", 0.0, 0.0, 0.1111], ["Ga", 0.1667, 0.3333, 0.1111], ["Ga", 0.3333, 0.6667, 0.1111], ["Ga", 0.3333, 0.1667, 0.1111], ["Ga", 0.5, 0.5, 0.1111], ["Ga", 0.6667, 0.8333, 0.1111], ["Ga", 0.5, 0.0, 0.1111], ["Ga", 0.6667, 0.3333, 0.1111], ["Ga", 0.8333, 0.6667, 0.1111], ["Ga", 0.8333, 0.1667, 0.1111], ["N", 0.1667, 0.6667, 0.1248], ["N", 0.3333, 1.0, 0.1248], ["N", 0.1667, 0.1667, 0.1248], ["N", 0.3333, 0.5, 0.1248], ["N", 0.5, 0.8333, 0.1248], ["N", 0.5, 0.3333, 0.1248], ["N", 0.6667, 0.6667, 0.1248], ["N", 0.8333, 1.0, 0.1248], ["N", 0.6667, 0.1667, 0.1248], ["N", 0.8333, 0.5, 0.1248], ["N", 0.0, 0.8333, 0.1248], ["N", 1.0, 0.3333, 0.1248], ["Ga", 0.1667, 0.6667, 0.1666], ["Ga", 0.3333, 1.0, 0.1666], ["Ga", 0.1667, 0.1667, 0.1666], ["Ga", 0.3333, 0.5, 0.1666], ["Ga", 0.5, 0.8333, 0.1666], ["Ga", 0.5, 0.3333, 0.1666], ["Ga", 0.6667, 0.6667, 0.1666], ["Ga", 0.8333, 1.0, 0.1666], ["Ga", 0.6667, 0.1667, 0.1666], ["Ga", 0.8333, 0.5, 0.1666], ["Ga", 0.0, 0.8333, 0.1666], ["Ga", 1.0, 0.3333, 0.1666], ["N", 0.0, 0.5, 0.1803], ["N", 0.1667, 0.8333, 0.1803], ["N", 0.0, 0.0, 0.1803], ["N", 0.1667, 0.3333, 0.1803], ["N", 0.3333, 0.6667, 0.1803], ["N", 0.3333, 0.1667, 0.1803], ["N", 0.5, 0.5, 0.1803], ["N", 0.6667, 0.8333, 0.1803], ["N", 0.5, 0.0, 0.1803], ["N", 0.6667, 0.3333, 0.1803], ["N", 0.8333, 0.6667, 0.1803], ["N", 0.8333, 0.1667, 0.1803], ["Ga", 0.0, 0.5, 0.2222], ["Ga", 0.1667, 0.8333, 0.2222], ["Ga", 0.0, 0.0, 0.2222], ["Ga", 0.1667, 0.3333, 0.2222], ["Ga", 0.3333, 0.6667, 0.2222], ["Ga", 0.3333, 0.1667, 0.2222], ["Ga", 0.5, 0.5, 0.2222], ["Ga", 0.6667, 0.8333, 0.2222], ["Ga", 0.5, 0.0, 0.2222], ["Ga", 0.6667, 0.3333, 0.2222], ["Ga", 0.8333, 0.6667, 0.2222], ["Ga", 0.8333, 0.1667, 0.2222], ["N", 0.1667, 0.6667, 0.2359], ["N", 0.3333, 1.0, 0.2359], ["N", 0.1667, 0.1667, 0.2359], ["N", 0.3333, 0.5, 0.2359], ["N", 0.5, 0.8333, 0.2359], ["N", 0.5, 0.3333, 0.2359], ["N", 0.6667, 0.6667, 0.2359], ["N", 0.8333, 1.0, 0.2359], ["N", 0.6667, 0.1667, 0.2359], ["N", 0.8333, 0.5, 0.2359], ["N", 0.0, 0.8333, 0.2359], ["N", 1.0, 0.3333, 0.2359], ["H", 0.3333, 1.0, 0.2577], ["H", 0.1667, 0.1667, 0.2577], ["H", 0.3333, 0.5, 0.2577], ["H", 0.5, 0.8333, 0.2577], ["H", 0.6667, 0.6667, 0.2577], ["H", 0.6667, 0.1667, 0.2577], ["H", 0.8333, 0.5, 0.2577], ["H", 0.0, 0.8333, 0.2577], ["H", 1.0, 0.3333, 0.2577], ["Mg", 0.3384, 0.8792, 0.8747], ["Mg", 0.4739, 0.1432, 0.6642], ["O", 0.7952, 0.7932, 0.7238], ["O", 0.1594, 0.8407, 0.6403], ["O", 0.6879, 0.696, 0.9157], ["O", 0.1717, 0.011, 0.7985], ["O", 0.9552, 0.4659, 0.8544], ["O", 0.5024, 0.7134, 0.7268], ["O", 0.3618, 0.6734, 0.9604], ["O", 0.4448, 0.4109, 0.7282], ["Ta", 0.2572, 0.6108, 0.8253], ["Ta", 0.0217, 0.1695, 0.9341], ["O", 0.7922, 0.9339, 0.816], ["O", 0.1572, 0.1748, 0.9101], ["O", 0.3792, 0.8576, 0.7698], ["O", 0.6148, 0.1085, 0.6863], ["O", 0.9553, 0.92, 0.8583], ["O", 0.2368, 0.7022, 0.9048], ["O", 0.1663, 0.3636, 0.6386], ["Ta", 0.6798, 0.0296, 0.6577], ["O", 0.3033, 0.823, 0.7112], ["Mg", 0.1144, 0.2384, 0.7745], ["O", 0.6817, 0.1687, 0.9192], ["O", 0.6634, 0.8365, 0.8611], ["O", 0.7768, 0.0571, 0.7404], ["O", 0.5148, 0.5841, 0.6828], ["Ta", 0.1472, 0.9856, 0.6627], ["O", 0.831, 0.1801, 0.6385], ["O", 0.6754, 0.3073, 0.9603], ["Ta", 0.3334, 0.8109, 0.9371], ["Ta", 0.8648, 0.8325, 0.9351], ["O", 0.6508, 0.8703, 0.6374], ["O", 0.3409, 0.65, 0.6393], ["O", 0.8003, 0.6307, 0.8616], ["O", 0.624, 0.0139, 0.8057], ["O", 0.007, 0.3291, 0.9166], ["Mg", 0.6779, 0.9926, 0.9368], ["O", 0.3869, 0.9813, 0.9152], ["O", 0.7804, 0.3547, 0.8026], ["O", 0.5716, 0.583, 0.8315], ["Ta", 0.4443, 0.1827, 0.8546], ["O", 0.7503, 0.5479, 0.7456], ["O", 0.7124, 0.557, 0.6952], ["O", 0.0051, 0.8545, 0.9126], ["O", 0.0562, 0.8138, 0.7494], ["Ta", 0.4867, 0.5026, 0.7961], ["O", 0.5103, 0.817, 0.9191], ["O", 0.836, 0.1832, 0.8484], ["Mg", 0.7905, 0.0336, 0.7816], ["O", 0.2833, 0.0237, 0.8689], ["O", 0.3871, 0.6193, 0.8007], ["O", 0.782, 0.6522, 0.6381], ["Ta", 0.321, 0.5015, 0.663], ["O", 0.1973, 0.5718, 0.7471], ["O", 0.3033, 0.3398, 0.7921], ["O", 0.0016, 0.5746, 0.7052], ["O", 0.4759, 0.2644, 0.9085], ["Ta", 0.7991, 0.7955, 0.8406], ["Mg", 0.9106, 0.6862, 0.7178], ["Mg", 0.7363, 0.1884, 0.7194], ["O", 0.2057, 0.8152, 0.9623], ["O", 0.8555, 0.0061, 0.9189], ["Mg", 0.2199, 0.9399, 0.7228], ["O", 0.5303, 0.0136, 0.8595], ["O", 0.1946, 0.5079, 0.689], ["O", 0.992, 0.0067, 0.961], ["Ta", 0.5904, 0.595, 0.7242], ["O", 0.612, 0.2326, 0.7429], ["O", 0.3001, 0.0886, 0.6917], ["Ta", 0.8741, 0.9858, 0.719], ["O", 0.3796, 0.18, 0.9605], ["O", 0.8902, 0.3873, 0.7492], ["O", 0.1447, 0.3044, 0.7346], ["O", 0.5582, 0.3771, 0.7865], ["O", 0.1696, 0.2981, 0.9604], ["O", 0.301, 0.3264, 0.6803], ["Ta", 0.6341, 0.5197, 0.6582], ["Mg", 0.4226, 0.9503, 0.8062], ["O", 0.4725, 0.4892, 0.6352], ["Ta", 0.2556, 0.2402, 0.7163], ["Mg", 0.093, 0.6774, 0.6685], ["Ta", 0.3553, 0.7443, 0.7392], ["O", 0.6722, 0.8243, 0.9607], ["O", 0.0608, 0.8311, 0.6893], ["Mg", 0.3484, 0.3213, 0.9339], ["O", 0.8819, 0.7592, 0.8059], ["O", 0.7796, 0.9847, 0.6863], ["Mg", 0.438, 0.4985, 0.8653], ["O", 0.9638, 0.0176, 0.763], ["O", 0.312, 0.1217, 0.6388], ["Ta", 0.8488, 0.3378, 0.9372], ["O", 0.4372, 0.1307, 0.8169], ["O", 0.0872, 0.4946, 0.8075], ["O", 0.8561, 0.7066, 0.9626], ["O", 0.5196, 0.0255, 0.6376], ["Ta", 0.9151, 0.3316, 0.8196], ["O", 0.6483, 0.3157, 0.8613], ["O", 0.2694, 0.5229, 0.8583], ["O", 0.0179, 0.0058, 0.6404], ["Ta", 0.7148, 0.3852, 0.7642], ["Ta", 0.5219, 0.6592, 0.9339], ["Ta", 0.0141, 0.892, 0.78], ["Mg", 0.9946, 0.3465, 0.6584], ["Ta", 0.0395, 0.4466, 0.722], ["O", 0.9263, 0.2895, 0.6981], ["Ta", 0.5083, 0.1589, 0.9342], ["O", 0.9682, 0.4682, 0.9632], ["O", 0.0611, 0.0717, 0.7031], ["O", 0.6214, 0.349, 0.6438], ["Ta", 0.6804, 0.0011, 0.8428], ["O", 0.49, 0.5058, 0.9601], ["O", 0.5852, 0.6213, 0.7668], ["Mg", 0.3534, 0.187, 0.7852], ["O", 0.2997, 0.7916, 0.8345], ["O", 0.5073, 0.9893, 0.961], ["O", 0.8402, 0.4655, 0.9106], ["O", 0.851, 0.174, 0.9602], ["Mg", 0.1111, 0.004, 0.8847], ["O", 0.9515, 0.2231, 0.7946], ["O", 0.0027, 0.5137, 0.6418], ["O", 0.3853, 0.5107, 0.9087], ["Mg", 0.1941, 0.5047, 0.8983], ["O", 0.2744, 0.129, 0.7459], ["O", 0.3884, 0.3108, 0.8535], ["Ta", 0.8089, 0.4752, 0.8714]]}, "definitions": "The barrier for holes is the channel's valence edge less the insulator's, and that for electrons is the insulator's conduction edge less the channel's. By our own rule, the glass's valence edge passes over one filled level for every 20 anions, which in oxides usually puts it 0.2 to 0.7 eV under the highest, and with nitrogen can put it further. Its conduction edge passes over up to as many empty levels that are spread over fewer than ten atoms.", "run_times": ["r²SCAN and HSE06 on the channel's crystal (4 atoms): 11 s on 16 vCPUs (Intel Xeon).", "melt, quench and vibrations of the glass with PET-MAD, 6 runs (107 atoms): 2,184 to 2,443 s each on 4 vCPUs (AMD EPYC).", "r²SCAN relaxation of the glass in the DFT code, 6 runs (107 atoms): 145 to 549 s each on 16 vCPUs (AMD EPYC, Intel Xeon).", "levels of the glass in the DFT code, once with HSE06 and twice with dielectric-dependent PBE0, 6 runs (107 atoms): 219 to 254 s each on 16 vCPUs (AMD EPYC).", "melt and quench of the insulator on the channel with PET-MAD, 10 runs (293 atoms): 754 to 2,366 s each on 16 vCPUs (AMD EPYC, Intel Xeon).", "r²SCAN relaxation of the stack in the DFT code, 10 runs (383 atoms): 491 to 1,265 s each on 16 vCPUs (AMD EPYC, Intel Xeon)."]}